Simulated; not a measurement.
{"material": "amorphous Sb₅₅P₈Se₂₅S₁₂", "family": "selector and phase-change alloys", "design": {"base": "Sb", "second": "P", "second_percent": 8, "third": "Se", "third_percent": 25, "fourth": "S", "fourth_percent": 12}, "nominal_atomic_percent": {"P": 8.0, "S": 12.0, "Sb": 55.0, "Se": 25.0}, "method": "One cell of this glass, which learned potentials quenched from the melt and DFT then relaxed. One cell's values scatter about the glass's. The melts were cooled under a load, which was chosen to bring six trial glasses near their measured densities. So fast a quench leaves more disorder than a real glass has, and the composition may really crystallise or unmix. VASP then calculated the cells in r²SCAN+rVV10 at one k-point, without spin. A cell counts as relaxed if no force is over 0.15 eV/Å. A learned potential proposes how the ions follow a strain or a field, and directions in which it slides are pinned. That can leave one cell's modulus a fifth too high. The moduli are Voigt's averages, an upper bound. Neighbours are counted within 0.4 Å of the sum of their covalent radii but not across four-membered rings, and their means are over the atoms. The mean bond length averages each kind of bond's median. The formation energy is from the elements' crystals and molecules, whose runs had their own cutoff and k-meshes, with no correction. The electrons' responses are plain r²SCAN's. The spectrum is of independent electrons on a finer mesh, with the empty bands raised by HSE06's shift. Tauc's line is fitted where α is 100,000 to 400,000 per cm. The index is at 1550 nm, from that spectrum alone. The index leaves out the defects' absorption, below the Tauc gap or under 0.25 eV in r²SCAN. A nearly gapless cell's index can be a fifth from the others'.", "check_against_measurements": {"summary": "Against measurements on chalcogenide films and glasses, this method's mean error, and its root-mean-square error in a change, were: density 3% low and 4% (32 cases, and 1 with no value); Young's modulus 14% low and 20% (32 cases); index 7% high and 11% (18 cases); dielectric constant κ 4% high and 24% (8 cases, and 2 with no value); Tauc gap 22% low and 29% (27 cases). Over amorphous materials of all sorts, they were 1% high and 2% for 50 bond lengths, and 1% high and 13% for 53 coordination numbers. Between like materials the Tauc gap did no better than predicting no change. There were too few cases to judge dielectric constant κ. No formation energy or thermal conductivity was compared.", "properties": {"density": {"bar": "met", "least_change_taken_as_resolved": "10%"}, "Young's modulus": {"bar": "missed, with an error in a change of 20%, against a bar of 13% and 44% for predicting no change", "least_change_taken_as_resolved": "22%"}, "refractive index": {"bar": "missed, with an error in a change of 11%, against a bar of 3.5% and 22% for predicting no change", "least_change_taken_as_resolved": "13%"}, "mean bond length": {"bar": "missed, with an error in a change of 2.7% among films, against a bar of 2% and 22% for predicting no change", "least_change_taken_as_resolved": "4%"}, "mean coordination number": {"bar": "missed, with an error in a change of 13% (15% among films), against a bar of 10% and 69% for predicting no change", "least_change_taken_as_resolved": "17%"}}, "failed": {"Tauc gap, between like materials": "an error in a change of 29%, against a bar of 9% and 24% for predicting no change"}}, "atoms_in_the_cell": {"P": 8, "S": 12, "Sb": 54, "Se": 25}, "density_g_per_cm3": 5.255, "youngs_modulus_gpa": 26.51, "mean_coordination": 2.747, "mean_bond_length_angstrom": 2.676, "formation_energy_ev_per_atom": -0.046, "refractive_index": 4.504, "tauc_gap_ev": 0.73, "bulk_modulus_gpa": 20.774, "shear_modulus_gpa": 10.297, "electronic_dielectric_constant": 17.365, "hse06_gap_between_levels_at_gamma_ev": 0.814, "failures": [], "structure_from_the_learned_potential": {"cubic_cell_side_angstrom": 14.069, "positions_angstrom": {"P": [[7.101, 13.663, 10.973], [3.871, 13.722, 10.989], [5.492, 12.728, 12.223], [4.987, 10.785, 11.219], [7.488, 12.226, 9.229], [3.562, 11.829, 9.861], [5.91, 13.375, 8.144], [5.492, 0.684, 9.818]], "S": [[12.243, 8.669, 4.772], [5.748, 3.252, 7.964], [2.466, 3.678, 6.028], [12.967, 7.783, 11.735], [2.36, 0.428, 7.979], [6.736, 10.452, 10.083], [5.868, 10.751, 5.935], [10.422, 6.299, 10.05], [13.642, 5.476, 8.525], [13.833, 11.053, 2.46], [2.443, 8.715, 11.325], [0.041, 12.893, 5.51]], "Sb": [[0.455, 9.569, 4.365], [10.056, 3.924, 1.728], [8.316, 10.727, 6.349], [0.881, 8.237, 13.235], [9.049, 8.865, 12.426], [12.673, 2.629, 3.527], [7.27, 4.021, 0.648], [0.866, 2.334, 11.283], [1.596, 5.503, 4.182], [8.697, 8.458, 8.234], [8.77, 1.491, 3.306], [0.152, 13.687, 1.648], [9.009, 9.277, 3.869], [9.892, 12.791, 12.249], [9.546, 0.828, 0.07], [5.674, 12.2, 3.849], [5.898, 8.138, 13.269], [1.171, 1.297, 3.904], [3.892, 4.901, 13.69], [4.154, 10.785, 0.753], [9.783, 11.519, 2.213], [11.996, 9.989, 1.216], [11.7, 9.793, 11.335], [11.348, 4.922, 13.439], [3.704, 2.454, 12.083], [12.209, 9.821, 8.331], [11.323, 2.281, 12.332], [9.862, 4.317, 6.945], [1.359, 11.103, 10.987], [2.991, 0.892, 0.292], [12.313, 6.807, 3.087], [5.666, 0.103, 0.991], [5.954, 7.346, 8.739], [7.023, 1.666, 13.022], [11.142, 1.467, 5.897], [0.003, 13.509, 8.063], [7.591, 4.659, 8.706], [12.57, 11.877, 13.153], [7.142, 1.144, 6.565], [1.432, 3.827, 8.413], [13.736, 1.918, 13.853], [4.317, 8.073, 4.837], [8.98, 5.543, 11.913], [1.265, 5.44, 12.682], [7.152, 6.959, 1.503], [11.696, 12.73, 5.215], [0.295, 4.36, 1.101], [2.735, 3.046, 2.137], [3.639, 12.63, 7.048], [11.686, 4.192, 9.407], [6.042, 2.404, 2.699], [4.995, 4.111, 5.53], [8.179, 11.2, 13.865], [1.895, 7.686, 8.998]], "Se": [[13.091, 5.122, 4.959], [0.204, 13.88, 11.019], [9.567, 7.652, 0.608], [11.173, 12.131, 7.946], [9.793, 5.878, 3.421], [8.014, 3.507, 4.988], [3.222, 5.414, 9.442], [4.411, 0.138, 4.964], [8.326, 13.446, 4.831], [11.815, 0.114, 2.579], [5.356, 6.071, 11.864], [0.672, 10.44, 8.231], [8.544, 3.236, 10.713], [3.244, 11.25, 3.125], [9.806, 6.923, 6.459], [13.059, 1.901, 7.604], [2.011, 7.281, 6.025], [3.939, 9.085, 8.155], [4.436, 5.914, 3.354], [6.033, 6.561, 6.222], [2.12, 11.712, 13.55], [9.268, 1.18, 8.045], [1.075, 7.742, 2.597], [3.676, 8.201, 0.641], [6.596, 9.191, 2.886]]}}, "structure_relaxed_by_dft": {"cubic_cell_side_angstrom": 14.262, "positions_angstrom": {"P": [[7.175, 13.881, 10.836], [3.868, 13.93, 11.045], [5.583, 13.097, 12.258], [4.994, 11.079, 11.569], [7.407, 12.205, 9.309], [3.592, 11.953, 10.084], [5.858, 13.335, 8.159], [5.437, 0.587, 9.698]], "S": [[12.484, 8.612, 4.567], [6.125, 3.633, 8.177], [2.178, 3.609, 6.219], [13.192, 7.837, 12.12], [2.426, 0.304, 8.13], [6.701, 10.544, 10.437], [5.942, 10.813, 5.83], [10.63, 6.696, 10.299], [13.818, 5.773, 8.397], [13.718, 11.36, 2.807], [2.527, 8.866, 11.453], [0.024, 13.155, 5.694]], "Sb": [[0.529, 9.474, 4.226], [10.071, 3.929, 1.684], [8.392, 10.893, 6.283], [0.998, 8.317, 13.495], [9.116, 9.121, 12.589], [12.765, 2.55, 3.661], [7.117, 4.034, 0.671], [0.823, 2.316, 11.521], [1.658, 5.325, 4.448], [8.728, 8.805, 8.337], [8.669, 1.631, 3.506], [0.072, 13.756, 1.685], [9.142, 9.348, 3.834], [10.002, 12.962, 12.43], [9.672, 0.858, 0.004], [5.705, 12.362, 3.835], [5.997, 8.105, 13.333], [1.111, 1.232, 3.933], [3.955, 4.837, 13.857], [4.233, 10.883, 0.659], [9.784, 11.7, 2.239], [12.108, 10.269, 1.282], [11.888, 9.841, 11.629], [11.526, 4.883, 13.66], [3.69, 2.441, 12.216], [12.383, 9.981, 8.57], [11.481, 2.274, 12.509], [10.301, 4.733, 7.158], [1.406, 11.199, 11.212], [3.01, 0.85, 0.221], [12.585, 6.697, 2.958], [5.778, 0.136, 0.821], [6.015, 7.553, 8.701], [7.188, 1.779, 13.065], [11.33, 1.591, 6.093], [14.228, 13.698, 8.272], [7.99, 4.997, 8.893], [12.655, 12.071, 13.339], [7.193, 1.164, 6.914], [1.308, 4.013, 8.513], [13.883, 1.896, 14.106], [4.452, 7.997, 4.685], [9.259, 5.744, 12.129], [1.308, 5.505, 12.88], [7.402, 7.062, 1.43], [11.886, 13.057, 5.319], [0.299, 4.392, 1.082], [2.666, 3.01, 2.136], [3.569, 12.706, 7.038], [11.941, 4.607, 9.605], [5.989, 2.326, 2.719], [5.519, 4.228, 5.637], [8.247, 11.433, 14.072], [1.987, 7.827, 9.11]], "Se": [[13.313, 5.134, 4.963], [0.226, 14.074, 11.17], [9.785, 7.892, 0.533], [11.359, 12.265, 8.161], [10.012, 5.904, 3.373], [8.14, 3.557, 5.264], [3.233, 5.543, 9.471], [4.339, 14.256, 4.988], [8.31, 13.774, 4.996], [11.966, 0.043, 2.687], [5.4, 6.0, 11.991], [0.645, 10.621, 8.457], [8.897, 3.459, 10.833], [3.339, 11.304, 3.052], [10.062, 7.296, 6.683], [13.133, 1.9, 7.934], [2.155, 7.33, 6.038], [4.04, 9.225, 8.21], [4.682, 5.806, 3.363], [6.343, 6.764, 6.187], [2.05, 11.724, 13.838], [9.142, 1.04, 8.466], [1.133, 7.698, 2.464], [3.883, 8.258, 0.638], [6.733, 9.238, 2.831]]}}, "run_times": ["melt and quench on a learned NEP in LAMMPS, and an anneal on PET-MAD-S 1.6, 6 runs (99 to 101 atoms): 752 to 999 s each on 4 vCPUs (AMD EPYC, Intel Xeon).", "r²SCAN+rVV10 relaxation in VASP, 6 runs (99 to 101 atoms): 615 to 1,136 s each on 16 vCPUs (AMD EPYC, Intel Xeon).", "r²SCAN response to a field in VASP (99 atoms): 2,426 s on 16 vCPUs (AMD EPYC).", "r²SCAN+rVV10 force constants in VASP (99 atoms): 606 s on 16 vCPUs (Intel Xeon).", "r²SCAN+rVV10 elastic constants in VASP, 6 runs (99 to 101 atoms): 770 to 1,644 s each on 16 vCPUs (AMD EPYC, Intel Xeon).", "HSE06 levels in VASP, 4 runs (99 to 101 atoms): 191 to 368 s each on 16 vCPUs (AMD EPYC, Intel Xeon).", "r²SCAN optical spectrum in VASP, 4 runs (99 to 101 atoms): 377 to 785 s each on 16 vCPUs (AMD EPYC, Intel Xeon).", "r²SCAN response to a field in VASP, with no result, 3 runs: 81 to 10,526 s each on 16 vCPUs (AMD EPYC)."]}